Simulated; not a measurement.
{"formula": "Ba8ZrTi7O24", "space_group": "I4mm", "property": "dielectric response", "method": {"name": "r²SCAN perturbation theory, at 0 K", "program": "dft", "known_error": "In our tests against measurements, in r²SCAN, electronic permittivities over 5, in transition metals' compounds, were typically 16% too high (12 crystals)."}, "notes": ["But for a few atoms, the crystal's cell is nearly 8 copies of a smaller one. The smaller cell's bands and phonon branches are folded into this one's zone, so a gap may be direct, or a state or mode lie at Γ, only by that folding.", "The indices and the reflectance, at normal incidence, hold well below the gap and above the vibrations, and the polarisability is by Clausius and Mossotti's relation. A single permittivity is a mean over directions, and the single index and the reflectance follow from the mean electronic permittivity. The principal indices are listed lowest first, and the birefringence is their spread.", "Tensors have x along a and y in the plane of a and b, and a Born tensor is that of the atom at its site's listed position, with a row for each direction of the field. An element's sites are numbered in the structure's order.", "The listed frequencies are harmonic, at Γ and transverse, with each degenerate set given once, and a negative one is imaginary. Stability away from Γ wasn't calculated.", "The remaining notes are on the crystal's structure and ground state.", "The gap in r²SCAN is typically 20 to 30% too narrow, by our tests."], "values": {"static_permittivity": null, "electronic_permittivity": 5.36, "ionic_permittivity": null, "refractive_index": 2.32, "principal_refractive_indices": [2.238, 2.354, 2.354], "birefringence": 0.116, "reflectance_below_the_gap": 0.157, "electronic_polarisability_Å3_per_formula_unit": 74.6, "static_permittivity_tensor": null, "electronic_permittivity_tensor": [[5.54, 0, 0], [0, 5.54, 0], [0, 0, 5.01]], "born_charges_e": [{"site": "Ba1", "mean": 2.76, "tensor": [[2.71, -0.02, -0.06], [-0.02, 2.71, -0.06], [0, 0, 2.85]]}, {"site": "Ba2", "mean": 2.74, "tensor": [[2.72, -0.01, 0.07], [-0.01, 2.72, 0.07], [0.11, 0.11, 2.79]]}, {"site": "Zr", "mean": 6.55, "tensor": [[6.7, 0, 0], [0, 6.7, 0], [0, 0, 6.25]]}, {"site": "Ti1", "mean": 6.33, "tensor": [[6.72, 0, 0], [0, 6.72, 0], [0, 0, 5.53]]}, {"site": "Ti2", "mean": 6.44, "tensor": [[6.85, 0, 0], [0, 6.85, 0], [0, 0, 5.63]]}, {"site": "Ti3", "mean": 6.54, "tensor": [[6.84, 0, 0], [0, 6.84, 0], [0, 0, 5.93]]}, {"site": "Ti4", "mean": 6.13, "tensor": [[6.32, 0, 0], [0, 6.77, 0], [0, 0, 5.28]]}, {"site": "Ti5", "mean": 6.27, "tensor": [[6.82, 0, 0], [0, 6.7, 0], [0, 0, 5.28]]}, {"site": "O1", "mean": -2.83, "tensor": [[-1.97, 0, 0], [0, -1.97, 0], [0, 0, -4.55]]}, {"site": "O2", "mean": -2.92, "tensor": [[-1.94, 0, 0], [0, -1.94, 0], [0, 0, -4.89]]}, {"site": "O3", "mean": -3.02, "tensor": [[-2.12, 0, 0], [0, -2.12, 0], [0, 0, -4.82]]}, {"site": "O4", "mean": -2.89, "tensor": [[-2.09, 0, 0], [0, -2.09, 0], [0, 0, -4.47]]}, {"site": "O5", "mean": -2.75, "tensor": [[-1.85, 0, 0], [0, -2.01, 0], [0, 0, -4.38]]}, {"site": "O6", "mean": -2.7, "tensor": [[-1.99, 0, 0], [0, -1.88, 0], [0, 0, -4.24]]}, {"site": "O7", "mean": -3.12, "tensor": [[-5.38, 0, -0.02], [0, -1.98, 0], [0, 0, -1.98]]}, {"site": "O8", "mean": -3.14, "tensor": [[-5.42, 0, -0.04], [0, -2.1, 0], [-0.02, 0, -1.9]]}, {"site": "O9", "mean": -3.15, "tensor": [[-5.45, 0, -0.04], [0, -2.12, 0], [-0.04, 0, -1.89]]}, {"site": "O10", "mean": -3.11, "tensor": [[-5.22, 0, -0.1], [0, -2.11, 0], [-0.14, 0, -1.99]]}], "infrared_active_frequencies_cm-1": [-181, -166, -146, 99, 100, 107, 109, 113, 120, 131, 147, 161, 162, 170, 172, 197, 198, 215, 223, 225, 225, 230, 250, 269, 270, 280, 286, 297, 300, 314, 325, 339, 340, 362, 386, 387, 396, 410, 420, 424, 437, 452, 466, 481, 493, 494, 499, 504, 524, 547, 562, 699, 703, 735, 760, 801], "permittivity_that_each_adds": null, "other_optical_frequencies_cm-1": [99, 103, 105, 108, 110, 115, 117, 125, 159, 192, 195, 202, 277, 316, 320, 346, 346, 346, 348, 354, 357, 423, 431, 469, 538, 581, 722, 752], "highest_polar_longitudinal_frequency_cm-1": 801}, "structure": {"cell": {"a": 8.01, "c": 16.438}, "sites": [["Ba", "8c", 0.2455, 0.2455, 0], ["Ba", "8c", 0.2481, 0.2481, 0.2528], ["Zr", "2a", 0, 0, 0.6266], ["Ti", "2a", 0, 0, 0.1312], ["Ti", "2a", 0, 0, 0.3795], ["Ti", "2a", 0, 0, 0.8773], ["Ti", "4b", 0, 0.5, 0.1321], ["Ti", "4b", 0, 0.5, 0.381], ["O", "2a", 0, 0, 0.2433], ["O", "2a", 0, 0, 0.4918], ["O", "2a", 0, 0, 0.7503], ["O", "2a", 0, 0, 0.9914], ["O", "4b", 0, 0.5, 0.2431], ["O", "4b", 0, 0.5, 0.4911], ["O", "8d", 0.2487, 0, 0.1222], ["O", "8d", 0.2489, 0, 0.3712], ["O", "8d", 0.2512, 0, 0.8719], ["O", "8d", 0.2592, 0, 0.6199]], "relaxed_in": "r²SCAN", "starting_structure": "an ordered model of a disordered alloy, made by putting other elements into a structure from the Materials Project or the Crystallography Open Database and relaxing it with the learned potential PET-OMat"}, "ground_state": {"method": "r²SCAN", "program": "dft", "energy_above_hull_meV_per_atom": 5, "magnetic_order": "none"}, "notes_on_the_results": {"notes": ["The static permittivity is too unsure to count as a result. A vibration at Γ is imaginary, at 181i cm⁻¹, so in r²SCAN the crystal would distort, unless zero-point motion or heat holds it. The ions' response holds only at a minimum. Moving the atoms along the vibration at 181i cm⁻¹ would lower the space group to Cm, or further, depending on how its components are combined. From the electrons and the real vibrations alone, the static permittivity would be 16.2 in the plane of a and b and 26.2 along c, with a mean of 19.6.", "The lowest optical vibration's kinetic energy is 52% Ti and 48% O, and the highest one's 97% O.", "By site, the lowest vibration's kinetic energy is 17% Ti5, 16% O9, 14% O8, 12% Ti3 and 10% O7."]}, "run_times": {"this_property": ["r²SCAN DFPT Γ-point phonons, permittivity and Born charges with their ground state (40 atoms, 32 k-points, 32-point k-mesh for the density and further k-points of its own for the field's response): 3.7 min on 16 vCPUs (AMD EPYC)."]}}